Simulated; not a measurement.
{"material": "amorphous Nb₆₂Ti₂₀Si₇Te₁₁ oxide", "nominal_atomic_percent": {"Nb": 18.73, "O": 69.79, "Si": 2.11, "Te": 3.32, "Ti": 6.04}, "how_its_cells_were_made": "The learned potential PET-MAD-S 1.6 cooled 6 melts of about 99 atoms (starting temperature 2900 to 3800 K) at 65 to 83 K/ps, with its pressure corrected to DFT's, to 45% of their starting temperature, and then to 300 K in a few ps. VASP, in r²SCAN+rVV10 without spin, then relaxed each glass's atoms and volume at 0 K. Springs kept the hot anions from pairing. So fast a quench leaves more disorder than a real glass has, and the composition may really crystallise or unmix.", "cell": "Number 5 of 6. One cell's values scatter about the glass's.", "atoms_in_the_cell": {"Nb": 18, "O": 69, "Si": 2, "Te": 4, "Ti": 6}, "structure": {"method": "A learned potential's quench, last relaxed in r²SCAN+rVV10 by our DFT code.", "cubic_cell_side_angstrom": 11.094, "positions_angstrom": {"Nb": [[3.17, 2.74, 6.7], [1.88, 4.5, 3.56], [10.65, 1.29, 6.53], [10.14, 2.34, 2.99], [0.14, 4.8, 7.31], [2.16, 0.86, 4.21], [5.45, 6.9, 9.73], [7.81, 7.72, 5.07], [10.24, 4.77, 0.38], [7.63, 10.54, 6.81], [5.3, 0.99, 4.22], [4.66, 5.62, 1.4], [7.06, 4.27, 4.11], [6.9, 9.8, 9.81], [5.96, 5.33, 7.01], [8.83, 7.16, 8.67], [9.94, 10.24, 1.44], [5.39, 9.11, 2.51]], "O": [[4.59, 6.21, 8.25], [0.92, 0.38, 8.49], [10.69, 5.32, 5.68], [4.75, 7.45, 2.46], [2.02, 3.32, 2.0], [7.41, 2.26, 0.14], [8.72, 9.47, 5.61], [5.77, 0.07, 10.96], [9.22, 3.87, 10.03], [4.1, 4.15, 0.35], [2.62, 5.69, 5.07], [4.67, 3.87, 6.91], [6.62, 0.0, 8.48], [3.32, 10.58, 9.97], [1.71, 10.23, 4.37], [0.25, 10.78, 0.34], [10.93, 10.48, 6.23], [8.22, 10.6, 0.08], [6.61, 0.44, 5.56], [3.62, 1.41, 0.57], [3.79, 7.91, 5.87], [6.0, 5.01, 2.7], [1.42, 1.49, 5.99], [8.21, 5.87, 4.25], [6.36, 5.97, 0.21], [10.48, 8.13, 8.98], [8.46, 7.13, 6.86], [6.25, 0.21, 2.58], [3.88, 1.22, 5.51], [4.07, 10.2, 7.03], [9.74, 7.68, 4.35], [3.18, 5.47, 2.5], [1.93, 9.01, 8.18], [10.57, 9.87, 3.12], [10.53, 2.98, 7.51], [7.13, 4.1, 6.04], [3.66, 0.89, 3.1], [0.97, 8.01, 5.55], [9.91, 5.61, 8.39], [8.37, 3.26, 3.35], [7.0, 5.85, 8.58], [2.59, 3.2, 4.66], [0.63, 1.33, 3.09], [11.05, 3.93, 3.63], [6.59, 8.85, 1.02], [1.87, 3.9, 7.32], [8.15, 9.21, 8.38], [8.97, 0.76, 2.11], [5.34, 8.78, 9.43], [6.3, 8.91, 6.3], [5.77, 2.74, 4.05], [6.1, 6.43, 5.56], [7.0, 8.49, 3.61], [10.28, 3.0, 1.24], [7.52, 7.84, 10.16], [1.32, 2.43, 10.4], [9.46, 8.51, 0.99], [9.13, 6.29, 10.74], [1.3, 6.31, 8.0], [4.06, 6.8, 10.97], [3.28, 1.52, 8.07], [8.89, 0.72, 7.27], [4.78, 9.85, 4.37], [4.06, 9.94, 1.37], [0.85, 6.29, 3.4], [9.9, 1.73, 4.94], [0.77, 5.19, 11.0], [9.63, 1.25, 9.81], [9.74, 5.61, 2.04]], "Si": [[4.15, 11.04, 0.18], [4.73, 9.23, 5.92]], "Te": [[7.95, 7.18, 0.95], [2.47, 7.48, 4.52], [1.23, 7.67, 9.25], [8.24, 2.44, 9.5]], "Ti": [[7.26, 0.7, 1.11], [2.71, 2.94, 0.43], [2.79, 10.74, 8.25], [10.21, 5.92, 3.84], [10.87, 9.29, 4.93], [0.35, 0.98, 10.05]]}}, "density": {"method": "The volume that VASP's r²SCAN+rVV10 gave after the learned potential's quench.", "known_error": "It was 4% from the measured density (root mean square) in 45 oxide glasses and dense films.", "g_per_cm3": 4.41}, "thermal_conductivity": {"method": "Calculated by the harmonic theory of Allen and Feldman, in r²SCAN+rVV10 without spin, by our plane-wave PAW DFT code. That relaxed the cell's atoms again at its volume, to 0.003 eV/Å, and found its force constants by perturbation theory, at 500 eV and Γ. They were interpolated to 4×4×4 wavevectors, with the long-ranged forces of the Born charges. A mode's diffusivity sums its couplings to the others by the heat flux, and we gave that sum's delta function a Gaussian's standard deviation of 1.1 meV, which is four spacings of the lower half of the modes. The modes have Bose–Einstein statistics, and the structure is frozen at every temperature. Anharmonicity, the long free paths of sound waves, any electrons' heat and a film's interfaces are left out.", "known_error": "It usually reads low, and it failed its check on films. For about 55 bulk oxide glasses at room temperature, it gave a median 0.8 of the measured value, and 0.65 to 1.1 for eight in ten. About a quarter of those were measured as diffusivities, which we multiplied by our own heat capacities. For 19 oxide and nitride films the median was 0.8 too, but that range was 0.5 to 1.6, and it predicted the changes between one laboratory's films no better than assuming none. In–Zn and In–Ga–Zn oxides read 0.45 to 0.75, and no oxide of Hf or Zr could be checked. Other temperatures are nearly unchecked, and the cold values can be much lower still, as Si₃N₄'s was at 100 K.", "at_300_k_w_per_m_k": 0.841, "along_x_y_and_z_at_300_k_w_per_m_k": [0.81, 0.899, 0.813], "by_temperature_w_per_m_k": {"100 K": 0.408, "150 K": 0.573, "200 K": 0.691, "250 K": 0.777, "300 K": 0.841, "400 K": 0.924, "500 K": 0.973, "600 K": 1.0}}, "dielectric_response": {"method": "Perturbation theory in r²SCAN+rVV10 by our DFT code, on a shifted 2×2×2 mesh, with the ions' part from the harmonic modes at Γ. One soft mode can dominate that part in a cell.", "known_error": "These weren't themselves checked against measurements. In 356 oxide cells both constants were a median 2% above those of a method in VASP, whose static constant erred by about 25% against measured oxides. That one was 1.6 to 1.8 times too high for five of nine films with much La or Zr, and only 0.4 to 0.6 of the four highest measured constants, those of Nb₂O₅, SrTa₂O₆, LaLuO₃ and a bismuth borate.", "electronic_dielectric_constant": 4.69, "static_dielectric_constant": 25.1, "mean_born_charges_e": {"Nb": 6.46, "O": -2.52, "Si": 4.4, "Te": 4.43, "Ti": 5.24}}, "run_times": ["r²SCAN+rVV10 relaxation, perturbation theory with a field and Allen–Feldman sums in our DFT code (99 atoms): 567 s on 16 vCPUs (AMD EPYC)."]}